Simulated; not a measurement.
{"material": "amorphous Zr₀.₈Y₀.₂O₁.₉ on Ge", "family": "amorphous insulators on silicon, germanium and other cubic channels", "design": {"channel": "Ge", "host": "Zr", "guest": "Y", "share": 0.2, "nitrogen": 0}, "what": "one cell of amorphous Zr₀.₈Y₀.₂O₁.₉", "formula": "Y6Zr24O57", "method": "Quenched from the melt with the learned potential PET-MAD, which also gave the vibrations, and relaxed with its cell in r²SCAN (our DFT code). The gap with vibrations is from one snapshot, so its difference from the gap at rest is noisy. A gap is at Γ. It passes over one filled level for every 20 anions, and up to as many empty ones that are spread over fewer than ten atoms. The optical permittivity is from r²SCAN in VASP.", "check_against_measurements": {"summary": "This method failed its check, against internal photoemission from one group on 12 channels and photoemission from seven groups on silicon. Between channels, a change in the insulator's conduction edge over the channel's valence edge was 0.68 eV off (root mean square), where 0.5 was allowed and predicting no change gives 0.70. A change of insulator was 0.69 eV off for electrons, against 0.64, and 0.87 for holes, against 0.92. Without silica, both were about twice as far off as predicting no change. Against internal photoemission, the conduction edges of insulators other than silica lay 0.5 eV too low on silicon, on average, and 0.5 eV too high on germanium. Barriers for holes were 0.7 eV too high on average, and Al₂O₃'s and HfO₂'s on silicon 0.9 to 2.3 eV too high. Nine of the alloy channels weren't compared, SiGe among them. The channel's gap, which the barrier for electrons subtracts, is unchecked, as are the density, the permittivity and the bonds.", "properties": {}}, "caveats": ["By our own rule, a cell is partly crystallised if its cations' strongest Bragg peak is over half a perfect crystal's. Glassy ones have 0.15 to 0.4 of it, and some lie between.", "The hybrid's gaps of these glasses can miss those of real films by about 2 eV either way. Silica's is 9.9 eV against a measured 8.9 (Afanas'ev and Stesmans, 2000)."], "quench_ps": 14.1, "partly_crystallised": false, "density_g_cm3": 5.282, "optical_permittivity_zz": 4.388, "gap_ev": {"r2scan": 4.427, "hse06": 5.527, "dielectric_dependent_pbe0": 6.082, "dielectric_dependent_pbe0_with_vibrations": 5.851}, "cations": {"Y": {"anions_around": 7.5, "median_bond_angstrom": 2.334}, "Zr": {"anions_around": 6.542, "median_bond_angstrom": 2.119}}, "largest_force_left_ev_angstrom": 0.035, "structure_from_learned_potential": {"lattice_angstrom": [[10.476, 0.0, 0.0], [0.0, 10.476, 0.0], [0.0, 0.0, 10.476]], "sites_fractional": [["O", 0.1001, 0.5042, 0.4442], ["O", 0.9412, 0.7358, 0.1809], ["Zr", 0.1211, 0.1205, 0.8166], ["Y", 0.7466, 0.6689, 0.2851], ["O", 0.3692, 0.5653, 0.5172], ["Zr", 0.1053, 0.1194, 0.2962], ["Zr", 0.4784, 0.6389, 0.9332], ["O", 0.3383, 0.7314, 0.2979], ["O", 0.6775, 0.2812, 0.8763], ["O", 0.1224, 0.5204, 0.9563], ["O", 0.0873, 0.2976, 0.1999], ["O", 0.336, 0.4039, 0.2619], ["O", 0.1522, 0.536, 0.6928], ["O", 0.5175, 0.0397, 0.196], ["O", 0.3008, 0.7522, 0.8513], ["Y", 0.2541, 0.3935, 0.5405], ["O", 0.4331, 0.9714, 0.4352], ["O", 0.0742, 0.9645, 0.9267], ["Zr", 0.5572, 0.6044, 0.5733], ["Zr", 0.9826, 0.4291, 0.3116], ["Zr", 0.4463, 0.2242, 0.2254], ["Y", 0.1185, 0.7355, 0.3112], ["O", 0.6949, 0.0718, 0.447], ["Zr", 0.0427, 0.4033, 0.8244], ["O", 0.7451, 0.8808, 0.1804], ["O", 0.6066, 0.4181, 0.6125], ["O", 0.1834, 0.9483, 0.3784], ["O", 0.946, 0.0335, 0.2074], ["Zr", 0.2318, 0.4032, 0.0817], ["Zr", 0.9482, 0.2161, 0.5707], ["O", 0.4363, 0.574, 0.7536], ["Zr", 0.9843, 0.6097, 0.5745], ["O", 0.1611, 0.8582, 0.1347], ["O", 0.4954, 0.0736, 0.66], ["Zr", 0.8153, 0.9588, 0.352], ["Zr", 0.7848, 0.7893, 0.8005], ["Zr", 0.7784, 0.1153, 0.8194], ["O", 0.1046, 0.5474, 0.1929], ["Zr", 0.948, 0.8981, 0.0669], ["O", 0.5911, 0.597, 0.1411], ["O", 0.4407, 0.2374, 0.4269], ["O", 0.9127, 0.4526, 0.6708], ["O", 0.15, 0.7424, 0.5422], ["Zr", 0.6072, 0.9347, 0.0471], ["Zr", 0.2577, 0.8924, 0.969], ["O", 0.6178, 0.7798, 0.9188], ["O", 0.5875, 0.5623, 0.3868], ["O", 0.4232, 0.8525, 0.0722], ["O", 0.3561, 0.5615, 0.0664], ["O", 0.8473, 0.4916, 0.1767], ["Y", 0.449, 0.2055, 0.8483], ["O", 0.0926, 0.2766, 0.6797], ["Zr", 0.2942, 0.6814, 0.6676], ["Zr", 0.5865, 0.9339, 0.5586], ["O", 0.9414, 0.214, 0.8732], ["O", 0.873, 0.5716, 0.4217], ["O", 0.688, 0.8172, 0.4312], ["O", 0.1651, 0.2165, 0.4525], ["O", 0.4123, 0.2988, 0.0451], ["O", 0.1992, 0.0078, 0.6545], ["O", 0.594, 0.0686, 0.9202], ["Zr", 0.357, 0.9267, 0.2646], ["O", 0.8752, 0.2987, 0.4084], ["O", 0.2783, 0.1038, 0.2092], ["O", 0.8739, 0.466, 0.9207], ["O", 0.7241, 0.9441, 0.7039], ["Zr", 0.0451, 0.9161, 0.567], ["Y", 0.6532, 0.2812, 0.4547], ["Y", 0.6864, 0.4062, 0.0656], ["O", 0.9459, 0.8255, 0.4176], ["O", 0.3363, 0.2567, 0.6776], ["O", 0.1786, 0.2878, 0.92], ["O", 0.9661, 0.0621, 0.4504], ["O", 0.7737, 0.2359, 0.6523], ["O", 0.9449, 0.777, 0.6754], ["O", 0.6159, 0.51, 0.9021], ["Zr", 0.9677, 0.5888, 0.0493], ["Zr", 0.4333, 0.5707, 0.2587], ["O", 0.9593, 0.053, 0.6942], ["Zr", 0.7326, 0.4304, 0.758], ["O", 0.621, 0.304, 0.239], ["Zr", 0.3396, 0.1079, 0.5513], ["O", 0.4733, 0.7805, 0.6144], ["O", 0.8082, 0.9593, 0.9437], ["O", 0.718, 0.6355, 0.697], ["O", 0.3023, 0.0599, 0.8933], ["O", 0.9172, 0.7377, 0.9369]]}, "structure_after_r2scan": {"lattice_angstrom": [[10.361, -0.232, 0.162], [-0.232, 10.627, -0.102], [0.162, -0.102, 10.387]], "sites_fractional": [["O", 0.0723, 0.428, 0.4788], ["O", 0.94, 0.7394, 0.1754], ["Zr", 0.1377, 0.1292, 0.8078], ["Y", 0.7537, 0.6752, 0.2927], ["O", 0.365, 0.5638, 0.5033], ["Zr", 0.1102, 0.1189, 0.2943], ["Zr", 0.4655, 0.6407, 0.927], ["O", 0.3347, 0.7346, 0.2938], ["O", 0.6796, 0.2807, 0.8833], ["O", 0.1203, 0.5169, 0.9637], ["O", 0.093, 0.2965, 0.2114], ["O", 0.34, 0.4039, 0.2657], ["O", 0.1502, 0.5462, 0.6955], ["O", 0.5226, 0.0408, 0.1919], ["O", 0.3, 0.7562, 0.8432], ["Y", 0.2605, 0.3801, 0.5532], ["O", 0.4323, 0.9603, 0.4346], ["O", 0.0789, 0.9712, 0.9206], ["Zr", 0.5548, 0.5933, 0.587], ["Zr", 0.9786, 0.428, 0.3112], ["Zr", 0.4473, 0.2267, 0.2241], ["Y", 0.1071, 0.7424, 0.3087], ["O", 0.6897, 0.0728, 0.4428], ["Zr", 0.0344, 0.3945, 0.8383], ["O", 0.7497, 0.8841, 0.1684], ["O", 0.5915, 0.4071, 0.6274], ["O", 0.1825, 0.9523, 0.384], ["O", 0.954, 0.0388, 0.197], ["Zr", 0.2351, 0.4053, 0.0871], ["Zr", 0.9563, 0.2402, 0.5598], ["O", 0.4176, 0.569, 0.7465], ["Zr", 0.9919, 0.6021, 0.5886], ["O", 0.1608, 0.8626, 0.1301], ["O", 0.5056, 0.0865, 0.6455], ["Zr", 0.813, 0.9714, 0.3414], ["Zr", 0.787, 0.7915, 0.7969], ["Zr", 0.785, 0.1157, 0.8135], ["O", 0.1045, 0.5489, 0.2025], ["Zr", 0.9484, 0.899, 0.0588], ["O", 0.593, 0.6021, 0.159], ["O", 0.4323, 0.2363, 0.4289], ["O", 0.9099, 0.4471, 0.6819], ["O", 0.1449, 0.7338, 0.5291], ["Zr", 0.6101, 0.9353, 0.0403], ["Zr", 0.2582, 0.8991, 0.9608], ["O", 0.6152, 0.7756, 0.9134], ["O", 0.5972, 0.5603, 0.4012], ["O", 0.4213, 0.8539, 0.0644], ["O", 0.3581, 0.5622, 0.0718], ["O", 0.8424, 0.4948, 0.1818], ["Y", 0.4622, 0.2048, 0.844], ["O", 0.0957, 0.2874, 0.6874], ["Zr", 0.2898, 0.6886, 0.656], ["Zr", 0.5878, 0.9338, 0.5574], ["O", 0.9438, 0.216, 0.8813], ["O", 0.9213, 0.5978, 0.4099], ["O", 0.6854, 0.8275, 0.4207], ["O", 0.1761, 0.199, 0.4638], ["O", 0.4233, 0.3024, 0.0471], ["O", 0.2033, 0.9889, 0.6562], ["O", 0.5992, 0.062, 0.9082], ["Zr", 0.3592, 0.9247, 0.258], ["O", 0.8549, 0.3064, 0.4071], ["O", 0.2833, 0.0981, 0.2044], ["O", 0.8638, 0.4678, 0.9281], ["O", 0.7296, 0.9408, 0.6963], ["Zr", 0.0377, 0.9263, 0.5601], ["Y", 0.645, 0.2699, 0.466], ["Y", 0.6717, 0.416, 0.0716], ["O", 0.9384, 0.8473, 0.4066], ["O", 0.3177, 0.2292, 0.6923], ["O", 0.1813, 0.2912, 0.9284], ["O", 0.9604, 0.079, 0.444], ["O", 0.7773, 0.235, 0.6531], ["O", 0.9461, 0.7799, 0.6684], ["O", 0.5975, 0.5084, 0.901], ["Zr", 0.9653, 0.5916, 0.0507], ["Zr", 0.4324, 0.5754, 0.2793], ["O", 0.9684, 0.0677, 0.6873], ["Zr", 0.7266, 0.4268, 0.7648], ["O", 0.6232, 0.302, 0.2438], ["Zr", 0.3356, 0.0946, 0.5432], ["O", 0.4805, 0.7732, 0.6162], ["O", 0.8118, 0.9564, 0.9328], ["O", 0.7237, 0.6284, 0.6933], ["O", 0.3108, 0.0656, 0.8937], ["O", 0.9164, 0.7345, 0.9319]]}, "run_times": ["r²SCAN and HSE06 on the channel's crystal in our DFT code (8 atoms): 44 s on 16 vCPUs (Intel Xeon).", "melt, quench and vibrations of the glass with PET-MAD, 6 runs (87 atoms): 726 to 2,023 s each on 4 vCPUs (AMD EPYC, Intel Xeon).", "r²SCAN relaxation of the glass in our DFT code, 6 runs (87 atoms): 100 to 357 s each on 16 vCPUs (AMD EPYC, Intel Xeon).", "levels of the glass in our DFT code, once with HSE06 and twice with dielectric-dependent PBE0, 6 runs (87 atoms): 132 to 382 s each on 16 vCPUs (AMD EPYC).", "melt and quench of the insulator on the channel with PET-MAD, 10 runs (220 atoms): 505 to 1,311 s each on 16 vCPUs (AMD EPYC, Intel Xeon).", "r²SCAN relaxation of the stack in our DFT code, 10 runs (220 atoms): 168 to 825 s each on 16 vCPUs (AMD EPYC, Intel Xeon)."]}